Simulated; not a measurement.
{"formula": "CrSeI", "space_group": "Cmcm", "property": "electric field gradients and quadrupole couplings", "method": {"name": "r²SCAN+rVV10", "program": "dft", "known_error": "In our tests on 74 crystals, none a known magnet or with a U, 83 quadrupole couplings lay typically 10% from the measured ones, but small ones can be far off, and in four salts with nearly degenerate d orbitals Fe's Mössbauer splittings were mostly 1.6 to 3 times too large."}, "notes": ["The gradients are for atoms at rest. Vzz is the tensor's principal value of largest size. A coupling is the size of eQVzz/h, for the isotope's tabulated quadrupole moment Q (Stone, IAEA, INDC(NDS)-0833, 2021).", "Spin–orbit coupling is left out, which can move the gradients at and beside I. In our tests it moved some heavy elements' by next to nothing, and Bi's in Bi₂Se₃ by over half.", "The gradients are those of the magnetic state, whose order, uneven filling of the orbitals or slight distortion can give a site a gradient or an asymmetry that the structure's symmetry forbids. Where it makes a site's atoms differ, the largest is given. An NQR line leaves out the hyperfine field of that order, which would split it.", "The remaining notes are on the crystal's structure and ground state.", "The ground state's two gaps alone don't show whether spin–orbit coupling has inverted the bands.", "Without a U, the gap in r²SCAN+rVV10 of a compound with moments on an open d shell can be several times too narrow.", "With spin–orbit coupling a gap in r²SCAN+rVV10 is usually too narrow, unless the bands are inverted, so it needn't be nearer the real one than the gap without.", "r²SCAN+rVV10 can choose the wrong magnetic order, or give one to a crystal that really has none."], "caution": "Some of these results are doubtful; see the notes after them.", "values": {"sites": {"Cr": {"Vzz_1e21_V_per_m2": 1.87, "asymmetry": 0.55, "isotope": "53Cr", "quadrupole_coupling_size_MHz": 6.79, "highest_NQR_line_MHz": 3.56}, "Se": {"Vzz_1e21_V_per_m2": -3.97, "asymmetry": 0.92}, "I": {"Vzz_1e21_V_per_m2": -32.4, "asymmetry": 0.03, "Vzz_axis": "along c", "isotope": "127I", "quadrupole_coupling_size_MHz": 539, "highest_NQR_line_MHz": 162}}}, "structure": {"cell": {"a": 3.763, "b": 18.777, "c": 4.991}, "sites": [["Cr", "4c", 0, 0.1934, 0.25], ["Se", "4c", 0, 0.7833, 0.25], ["I", "4c", 0, 0.5891, 0.25]], "relaxed_in": "r²SCAN+rVV10", "starting_structure": "a calculated one from the Alexandria database"}, "ground_state": {"method": "r²SCAN+rVV10", "program": "dft", "energy_above_hull_meV_per_atom": 21, "magnetic_order": "ferromagnetic", "kind_of_order_is_decided_in_this_method": false}, "notes_on_the_results": {"notes": ["By Löwdin's projections, I's p orbital along the axis of Vzz holds 1.92 electrons, and the two across it 1.69 each on average. These counts move charge from anions to cations, so they compare only between sites with like neighbours, and to about 0.03 electron. In our tests such counts followed large changes of a gradient, but not always those of about 10%.", "Where the asymmetry is near 1, Vzz's sign and axis say little.", "The remaining notes are on the crystal's structure and ground state.", "Another structure of this formula, one from Alexandria in space group Pmmn, lies 16 meV per atom below the crystal.", "The magnetic order is undecided, since the lowest states are too close to rank with confidence.", "The gap depends on the order: in r²SCAN+rVV10 and on the same k-points, another state, with opposed spins and no net moment, has a gap that is 0.07 eV wider."]}, "run_times": {"this_property": ["r²SCAN+rVV10 single point with electric field gradients (6 atoms, 200 k-points, spin-polarised): 1.8 min on 4 vCPUs (Intel Xeon).", "r²SCAN+rVV10 single point (6 atoms, 200 k-points, spin-polarised): 1.7 min on 4 vCPUs (Intel Xeon).", "Together these used 14 vCPU-minutes."]}}